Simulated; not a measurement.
{"formula": "Mg3Cr2Al18", "space_group": "Fd-3m", "property": "relaxed structure and formation energy", "method": {"name": "r²SCAN", "program": "dft", "known_error": "On magnetic metals in our tests, it missed measured formation enthalpies by 0.08 eV per atom and volumes by 2% on average. Its competing phases and elements may have used one too. Put on one zero, their energies agreed within 0.13 meV per atom in nine of ten, but about one magnetic run in fifty ended in another state."}, "notes": ["A learned potential took the relaxation's first steps, and DFT finished it. No distortion of lower symmetry was looked for, except any that an order of spins or orbitals brings, so the crystal may be unstable against one.", "The hull is built from a list of measured and predicted phases of these elements, in the same method. Most of those were relaxed by a learned potential and then loosely by DFT, which in a few left the potential's cell as it was.", "In our tests the cohesive energies of 22 transition metals missed by 0.4 eV per atom on average, and a compound carries its elements' errors in proportion.", "The states at the Fermi level are averaged over about 0.1 eV.", "A label such as Mg1 counts that element's sites, in the structure's order.", "The formation energy is relative to hcp Mg, antiferromagnetic bcc Cr and fcc Al.", "Our list of phases has no other structure of this formula, so none was compared.", "r²SCAN puts the magnetic metals Cr, Fe and Co too low in energy beside many of their compounds, so one that has been made can seem unstable, most of all where that element is among its competing phases. In our tests, the formation energies of CoSb, Co₂P, Zr₂Co, HfCo₂, FeGe, FeSi and Cr₃Si lay about 0.1 to 0.2 eV per atom above measured ones, but those of Pt's alloys with Cr or Fe (CrPt₃, FePt, FePt₃ and Fe₃Pt) lay about as far below.", "r²SCAN can give a metal moments that are too large, or that the real one lacks, and can choose the wrong order."], "structure": {"origin_choice": 2, "cell": {"a": 14.408}, "sites": [["Mg", "8a", 0.125, 0.125, 0.125], ["Mg", "16c", 0, 0, 0], ["Cr", "16d", 0.5, 0.5, 0.5], ["Al", "48f", 0.4879, 0.125, 0.125], ["Al", "96g", 0.058, 0.058, 0.3263]], "relaxed_in": "r²SCAN", "before_relaxation": {"source": "a calculated one from the Materials Project", "space_group": "Fd-3m", "origin_choice": 2, "cell": {"a": 14.392}, "sites": [["Mg", "8a", 0.125, 0.125, 0.125], ["Mg", "16c", 0, 0, 0], ["Cr", "16d", 0.5, 0.5, 0.5], ["Al", "48f", 0.488, 0.125, 0.125], ["Al", "96g", 0.058, 0.058, 0.3263]]}}, "values": {"formation_energy_eV_per_atom": -0.089, "energy_above_hull_meV_per_atom": 0, "cohesive_energy_eV_per_atom": 3.43, "band_gap_eV": 0.0, "states_at_fermi_level_per_eV_per_atom": 0.31, "unenhanced_sommerfeld_coefficient_mJ_per_K2_per_mol_of_atoms": 0.74, "density_g_per_cm3": 2.94, "volume_Å3_per_atom": 16.25, "magnetic_order": "ferromagnetic", "kind_of_order_is_decided_in_this_method": true, "net_moment_μB_per_formula_unit": 2.88, "dimensions_of_bonding": 3, "is_polar": false, "nearest_neighbours_Å": {"Cr–Al": 2.55, "Al–Al": 2.7, "Mg–Al": 3.09, "Mg–Mg": 3.12}, "neighbours": {"Mg1": "4 Mg at 3.12 Å and 12 Al at 3.21 Å", "Mg2": "12 Al at 3.09 Å and 2 Mg at 3.12 Å", "Cr": "12 Al (6 at 2.55 and 6 at 2.77 Å) [icosahedron]", "Al1": "2 Cr at 2.55 Å and 10 Al (2 at 2.70, 4 at 2.79 and 4 at 2.81 Å)", "Al2": "8 Al at 2.70 to 2.89 Å, 1 Cr at 2.77 Å and 3 Mg (2 at 3.09 and 1 at 3.21 Å)"}, "lowest_mixture_of_other_formulas": [{"formula": "MgAl2", "space_group": "P6_3/mmc", "share_of_atoms": 0.391, "formation_energy_eV_per_atom": -0.012, "structure_is_from": "the Materials Project"}, {"formula": "CrAl3", "space_group": "I4/mmm", "share_of_atoms": 0.348, "formation_energy_eV_per_atom": -0.201, "structure_is_from": "the Materials Project"}, {"formula": "Al", "share_of_atoms": 0.261}], "energy_above_that_mixture_meV_per_atom": -15}, "measured": ["Measured: density 2.86 g/cm³ (X-ray diffraction).", "Measured: density 2.8 g/cm³ (experimental, not X-ray)."], "notes_on_the_results": {"notes": ["The relaxed crystal is itself among the listed phases, one from the Materials Project, and the Materials Project or the COD lists a sample in its space group."]}, "run_times": {"relaxation_and_ground_state": ["The learned potential PET-OMat, first guess at the structure, which DFT may not use (46 atoms): 9 s on 4 vCPUs (AMD EPYC).", "r²SCAN single point (46 atoms, 16 k-points, spin-polarised): 12 s on 4 vCPUs (AMD EPYC).", "r²SCAN single point, 11 runs: from 8 s (46 atoms, 4×4×4 k-mesh, light settings) to 2.0 min (92 atoms, 64 k-points, spin-polarised) on 16 vCPUs (AMD EPYC), summing to 6.5 min.", "r²SCAN relaxation, 3 runs (spin-polarised, 4 steps): from 24 s (46 atoms, 4×4×4 k-mesh) to 98 s (92 atoms, 36 k-points) on 16 vCPUs (AMD EPYC), summing to 3.2 min.", "r²SCAN single point with band energies (46 atoms, 5×5×5 k-mesh, bands at 32 k-points, spin-polarised): 32 s on 16 vCPUs (AMD EPYC).", "Together these used 2.8 vCPU-hours."]}}